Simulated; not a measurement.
{"formula": "CuAsO4", "space_group": "C2/m", "property": "band gap", "method": {"name": "HSE06, without phonons or spin–orbit coupling, but for the values that name the coupling", "program": "dft", "known_error": "In our one test on a compound with trivalent Cu, Ag or Au, the mixed-valent AgO, HSE06's gap was a few tenths of an eV narrower than the measured one, though it often overstates other metals' gaps between d levels."}, "notes": ["If this gap lies between the filled and the empty d levels of Cu, HSE06 may overstate it, since in pyrite it sets such levels over 1 eV farther apart than GW does (Zhang and Jiang, 2021, Front. Chem. 9, 747972).", "HSE06's band edges were sought on its k-mesh, at points where the ground state's bands lie at or near their edges, and where its own levels pointed to a narrower gap. So a place that symmetry doesn't fix is usually taken from those bands, and is only rough.", "Coordinates of k are in the reciprocal axes of the conventional cell."], "caution": "The crystal's structure or ground state is in some doubt; see the notes after the results.", "structure": {"cell": {"a": 9.242, "b": 2.711, "c": 5.917, "beta": 122.2}, "sites": [["Cu", "2a", 0, 0, 0], ["As", "2d", 0, 0.5, 0.5], ["O", "4i", 0.1514, 0, 0.586], ["O", "4i", 0.4394, 0, 0.1384]], "relaxed_in": "r²SCAN+rVV10", "starting_structure": "a calculated one from the Alexandria database"}, "values": {"band_gap_eV": 2.15, "gap_type": "indirect", "valence_top_at": "near k = (0.9, 0, −0.2)", "conduction_bottom_at": "near k = (0, 0.52, 0)", "least_direct_gap_eV": 2.57, "least_direct_gap_at": "near k = (1, 0.32, −0.5)", "band_gap_with_spin_orbit_eV": 2.15}, "ground_state": {"method": "r²SCAN+rVV10", "program": "dft", "energy_above_hull_meV_per_atom": 95, "band_gap_eV": 0.77, "magnetic_order": "none"}, "notes_on_the_results": {"notes": ["Spin–orbit coupling doesn't change the gap in r²SCAN on this structure, and so is taken not to change HSE06's.", "In hindsight, the test on AgO probably shows no error of HSE06's.", "The remaining notes are on the crystal's structure and ground state.", "Another structure of this formula, one built by analogy with a form of AuAsO₄, in space group C2/c, lies 16 meV per atom below the crystal."]}, "run_times": {"this_property": ["HSE06 single point with band energies (6 atoms, 240 k-points, bands at 7 k-points): 12 s on 16 vCPUs (AMD EPYC).", "r²SCAN single point, 2 runs (6 atoms): 6 s (144 k-points) and 8 s (675 k-points) on 4 vCPUs (AMD EPYC).", "r²SCAN single point with band energies, 3 runs (6 atoms, 400 k-points): from 7 s (bands at 33 k-points) to 16 s (bands at 498 k-points) on 4 vCPUs (AMD EPYC), summing to 31 s.", "r²SCAN+SOC single point with band energies (6 atoms, 240 k-points, with a search for the band edges over many further k-points): 9 s on 16 vCPUs (AMD EPYC).", "Together these used 8.6 vCPU-minutes.", "Of these, the runs added for a study of the band edges with spin–orbit coupling (methods run: r²SCAN, r²SCAN+SOC) used 5.4 vCPU-minutes.", "A calculation may also rest on runs that weren't added for it."]}}